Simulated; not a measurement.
{"formula": "Nb2Cr4Si3C3", "space_group": "C2/c", "property": "Bader charges", "method": {"name": "r²SCAN, with Bader's analysis of the density", "program": "our DFT code", "known_error": "In our tests on over 100 crystals, our DFT code's and VASP's mean charges of an element differed by 0.01 e in the median, and by about 0.3 e at most, in perchlorates, where our DFT code's match a calculation with all the electrons."}, "notes": ["A Bader charge is not an oxidation state: in a salt it's usually smaller, and in an alloy it also counts how the atoms share the space.", "Our own script averages the atoms' charges, and gives any maximum of the density on a bond between two like atoms of a non-metal or metalloid to those atoms.", "Electrons between the atoms, as in an electride, count as an atom's unless the density has a maximum there.", "The remaining notes are on the crystal's structure and ground state.", "r²SCAN puts the magnetic metals Cr, Fe and Co too low in energy beside many of their compounds, so one that has been made can seem unstable, most of all where that element is among its competing phases.", "r²SCAN can give a metal moments that are too large, or that the real one lacks, and can choose the wrong order."], "values": {"mean_charges_e": {"Nb": 1.44, "Cr": 0.91, "Si": -0.59, "C": -1.58}, "mean_basin_volumes_Å3": {"Nb": 12.6, "Cr": 8.9, "Si": 15.1, "C": 9.7}}, "structure": {"cell": {"a": 8.792, "b": 5.065, "c": 12.499, "beta": 103.65}, "sites": [["Nb", "8f", 0.044, 0.0824, 0.8842], ["Cr", "8f", 0.111, 0.4124, 0.084], ["Cr", "8f", 0.2242, 0.4172, 0.416], ["Si", "4e", 0, 0.4702, 0.25], ["Si", "8f", 0.2215, 0.1355, 0.2494], ["C", "4c", 0.25, 0.25, 0], ["C", "8f", 0.0835, 0.2504, 0.5001]], "relaxed_in": "r²SCAN", "starting_structure": "a calculated one from the Open Quantum Materials Database"}, "ground_state": {"method": "r²SCAN", "program": "our DFT code", "energy_above_hull_meV_per_atom": 82, "magnetic_order": "antiferromagnetic"}, "run_times": {"this_property": ["Our DFT code, r²SCAN single point with Bader charges (24 atoms, 405 k-points, spin-polarised): 5.2 min on 16 vCPUs (Intel Xeon)."]}}